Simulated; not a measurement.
{"formula": "Ti2VO3(PO4)", "space_group": "P1", "property": "relaxed structure and formation energy", "method": {"name": "r²SCAN+U (U = 1.4 eV on Ti and 1 eV on V)", "program": "dft", "known_error": "On oxides and halides with a U in our tests, it missed measured formation enthalpies by 0.03 eV per atom and volumes by 1% on average. Its competing phases and elements may have used any of our builds. Put on one zero, their energies agreed within 0.13 meV per atom in nine of ten, but about one magnetic run in fifty ended in another state."}, "notes": ["A learned potential took the relaxation's first steps, and DFT finished it. No distortion of lower symmetry was looked for, except any that an order of spins or orbitals brings, so the crystal may be unstable against one.", "The hull is built from a list of measured and predicted phases of these elements, in the same method. Most of those were relaxed by a learned potential and then loosely by DFT, which in a few left the potential's cell as it was.", "The energies of the metals with a U, and of O₂, F₂ and Cl₂, each have a shift that is fitted to measured formation enthalpies.", "A label such as Ti1 counts that element's sites, in the structure's order.", "The formation energy is relative to Ti's fitted energy, V's fitted energy, black P (measured enthalpies usually start from red P or else from white P, which lies higher) and O₂'s fitted energy.", "Our list of phases has no other structure of this formula, so none was compared.", "Its gap is called direct or indirect in the zone of the magnetic cell, which is twice as large as the crystal's primitive cell and folds its bands.", "In our tests on oxides, the gap in r²SCAN with a U missed measured ones by 0.5 eV on average, and was about as often too wide as too narrow.", "r²SCAN+U can choose the wrong magnetic order, or give one to a crystal that really has none.", "With a U, an order of the d orbitals can distort a crystal far more than it really does."], "caution": "Some of these results are doubtful; see the notes after them.", "values": {"formation_energy_eV_per_atom": -2.836, "energy_above_hull_meV_per_atom": 57, "band_gap_eV": 1.21, "gap_is_direct": true, "least_direct_gap_eV": 1.21, "density_g_per_cm3": 3.67, "volume_Å3_per_atom": 11.9, "magnetic_order": "antiferromagnetic", "kind_of_order_is_decided_in_this_method": true, "net_moment_μB_per_formula_unit": 0.0, "dimensions_of_bonding": 3, "is_polar": true, "nearest_neighbours_Å": {"P–O": 1.52, "Ti–O": 1.8, "V–O": 2.06}, "neighbours": {"Ti1": "5 O (4 at 1.80 to 1.88 and 1 at 2.20 Å) [TiO₅ trigonal bipyramid]", "Ti2": "6 O at 1.90 to 2.43 Å", "V": "6 O at 2.06 to 2.27 Å", "P": "4 O at 1.52 to 1.57 Å", "O1": "1 P at 1.57 Å, 2 Ti at 2.20 and 2.28 Å and 1 V at 2.22 Å", "O2, O3 and O5": "2 Ti at 1.80 to 2.00 Å and 1 V at 2.06 to 2.12 Å", "O4": "1 P at 1.54 Å, 1 Ti at 2.15 Å and 1 V at 2.27 Å", "O6": "1 P at 1.53 Å, 1 V at 2.18 Å and 1 Ti at 2.43 Å", "O7": "1 P at 1.52 Å and 1 Ti at 1.88 Å (P–O–Ti 162°)"}, "shortest_distances_of_other_pairs_Å": {"Ti–Ti": 3.15, "Ti–V": 3.2}, "lowest_mixture_of_other_formulas": [{"formula": "TiPO4", "space_group": "Cmcm", "share_of_atoms": 0.545, "formation_energy_eV_per_atom": -2.883, "structure_is_from": "the Materials Project"}, {"formula": "TiVO3", "space_group": "R-3", "share_of_atoms": 0.455, "formation_energy_eV_per_atom": -2.905, "structure_is_from": "the Materials Project"}], "energy_above_that_mixture_meV_per_atom": 57}, "structure": {"cell": {"a": 4.878, "b": 5.327, "c": 5.385, "alpha": 106.62, "beta": 97.4, "gamma": 97.36}, "sites": [["Ti", "1a", 0, 0, 0], ["Ti", "1a", 0.392, 0.568, 0.9552], ["V", "1a", 0.4057, 0.9381, 0.572], ["P", "1a", 0.8146, 0.476, 0.4774], ["O", "1a", 0.0729, 0.675, 0.6699], ["O", "1a", 0.2, 0.8309, 0.1857], ["O", "1a", 0.214, 0.2047, 0.8417], ["O", "1a", 0.6297, 0.6276, 0.3385], ["O", "1a", 0.6302, 0.8616, 0.8862], ["O", "1a", 0.6463, 0.3296, 0.6298], ["O", "1a", 0.9483, 0.289, 0.2767]], "relaxed_in": "r²SCAN+U (U = 1.4 eV on Ti and 1 eV on V)", "before_relaxation": {"source": "a calculated one from the Open Quantum Materials Database", "space_group": "Cm", "cell": {"a": 6.65, "b": 8.071, "c": 5.216, "beta": 107.96}, "sites": [["Ti", "4b", 0, 0.1974, 0], ["V", "2a", 0.1785, 0, 0.6016], ["P", "2a", 0.6528, 0, 0.4715], ["O", "2a", 0.0246, 0, 0.2039], ["O", "2a", 0.491, 0, 0.6214], ["O", "2a", 0.8807, 0, 0.6887], ["O", "4b", 0.1415, 0.3425, 0.3014], ["O", "4b", 0.2367, 0.1939, 0.868]]}}, "notes_on_the_results": {"notes": ["The crystal's relaxation began in space group Cm with 11 atoms in the primitive cell, and didn't keep that symmetry.", "Through its 5 O, Ti1 shares edges with 1 Ti and 1 V, and corners with 2 Ti (Ti–O–Ti 131 to 133°), 2 V and 2 P. Through its 6 O, Ti2 shares edges with 1 Ti and 3 V, and corners with 2 Ti (Ti–O–Ti 131 to 133°) and 3 P. Through its 6 O, V shares edges with 4 Ti, and corners with 2 Ti and 3 P. Through its 4 O, P shares corners with 5 Ti and 3 V.", "Occupations of the d shells' natural orbitals, out of 1 for each spin, with U = 1.4 eV on Ti and 1 eV on V: Ti1, majority 0.28, 0.25, 0.24, 0.19, 0.14 and minority 0.28, 0.26, 0.25, 0.17, 0.14; Ti2, majority 0.98, 0.23, 0.17, 0.13 × 2 and minority 0.20, 0.16, 0.12, 0.10, 0.05; V, majority 0.98, 0.96, 0.95, 0.15, 0.12 and minority 0.12, 0.10, 0.05, 0.04, 0.03.", "The electrons with a U may settle in several states, and this is the lowest that a search found in this cell. The orbitals with a U have less symmetry than the starting structure, and the atoms were free to follow."]}, "run_times": {"relaxation_and_ground_state": ["The learned potential PET-OMat, first guess at the structure, which DFT may not use (11 atoms): 19 s on 4 vCPUs (AMD EPYC).", "r²SCAN+U single point, 12 runs: from 9 s (11 atoms, 96 k-points, light settings) to 58 s (11 atoms, 192 k-points, spin-polarised, light settings) on 4 vCPUs, summing to 5.2 min.", "r²SCAN+U single point, 21 runs (spin-polarised): from 8 s (11 atoms, 120 k-points, light settings) to 53 s (22 atoms, 168 k-points) on 16 vCPUs (AMD EPYC), summing to 6.8 min.", "r²SCAN+U search for the lowest filling of the orbitals, 3 runs (spin-polarised, light settings): from 40 s to 2.8 min (both of those: 11 atoms, 18 k-points) on 4 vCPUs, summing to 4.2 min.", "r²SCAN+U relaxation, 4 runs (spin-polarised): from 18 s (11 atoms, 150 k-points, 2 steps) to 47 s (11 atoms, 144 k-points, 11 steps) on 16 vCPUs (AMD EPYC), summing to 2.1 min.", "r²SCAN+U single point (22 atoms, 100 k-points, spin-polarised, light settings): 3.2 min on 16 vCPUs (AMD EPYC).", "r²SCAN+U single point with band energies, 3 runs (22 atoms, 168 k-points, spin-polarised): from 54 s (bands at 15 k-points) to 94 s (bands at 156 k-points) on 16 vCPUs (AMD EPYC), summing to 3.6 min.", "Together these used 4.8 vCPU-hours."]}}